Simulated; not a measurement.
{"formula": "UOs3", "space_group": "Pm-3m", "property": "Mössbauer parameters", "of": {"nucleus": "189Os"}, "method": {"name": "r²SCAN", "program": "dft", "known_error": "These runs use's own PAW data, which differ from the ground state's."}, "notes": ["The parameters are for atoms at rest. Velocities are for the γ ray of 36.2 keV. The coupling is eQVzz, for the ground level's tabulated quadrupole moment Q of +860 mb (Stone, IAEA, INDC(NDS)-0833, 2021).", "The isomer shift is against a source of ¹⁸⁹Ir, from the density at the nucleus by a straight line that is fitted to the measured shifts of 5 sites. So few sites, none of them in an alloy, make the known error itself unsure, and three of them are complex ions, which we calculated in salts of our own choice. We haven't compared this nucleus's calculated couplings with measured ones.", "Spin–orbit coupling is left out, which can move the gradients at and beside U and Os. In our tests it moved some heavy elements' by next to nothing, and Bi's in Bi₂Se₃ by over half.", "The remaining notes are on the crystal's structure and ground state.", "DFT can miss strong correlation in the 5f bands of uranium, so the real states at the Fermi level may be quite different."], "structure": {"cell": {"a": 4.005}, "sites": [["U", "1a", 0, 0, 0], ["Os", "3c", 0, 0.5, 0.5]], "relaxed_in": "r²SCAN", "starting_structure": "a calculated one from the Open Quantum Materials Database"}, "values": {"sites": {"Os": {"isomer_shift_mm_per_s": -1.11, "quadrupole_coupling_mm_per_s": -8.91, "Vzz_1e21_V_per_m2": -12.5, "asymmetry": 0, "Vzz_axis": "along ⟨100⟩"}}}, "ground_state": {"method": "r²SCAN", "program": "dft", "energy_above_hull_meV_per_atom": 0, "magnetic_order": "none"}, "notes_on_the_results": {"notes": ["By Löwdin's projections in the DFT code, Os's d orbitals hold 6.83 electrons, and dxy + dx²−y² − (dxz + dyz)/2 − dz² is +0.02, with z along the axis of Vzz. These counts move charge from anions to cations, so they compare only between sites with like neighbours, and to about 0.03 electron. A positive imbalance makes Vzz more positive, but uneven p orbitals, which aren't counted, often outweigh it."]}, "run_times": {"this_property": ["r²SCAN single point with electric field gradients (4 atoms, 16,384 k-points): 81 s on 4 vCPUs (Intel Xeon).", "r²SCAN single point with electric field gradients on a coarser k-mesh as a check (4 atoms, 6,912 k-points): 81 s on 4 vCPUs (Intel Xeon).", "r²SCAN single point (4 atoms, 3,456 k-points): 23 s on 4 vCPUs (Intel Xeon).", "Together these used 12 vCPU-minutes."]}}